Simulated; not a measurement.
{"formula": "Cu12ZnGe3", "space_group": "P4/mmm", "property": "optical response and colour of a metal", "method": {"name": "r²SCAN", "program": "dft", "known_error": "In our tests on 21 metals, its reflectance near 633 nm missed the measured one by 4 percentage points in the median, but by 19 to 28 in copper, TiN and AuAl₂, and in an earlier test by 38 in VN."}, "notes": ["The spectrum is that of independent particles, without local fields or spin–orbit coupling. The free electrons' damping isn't calculated, but taken as 0.1 eV. The transitions between bands are smeared by 0.1 eV, and their lifetimes, which would smooth peaks and dips, are left out.", "A reflectance is a flat surface's at normal incidence, and the colour is that of its mirror reflection in daylight. They and ε are means over polarisations. The film is free-standing and has that mean ε, and the sunlight is AM1.5G. The sphere is far smaller than the wavelength, and a value for a range is a mean over photon energy. The dip is the lowest clear local minimum from 390 to 750 nm, and its place is only rough.", "r²SCAN puts the filled d bands of Cu too high, so any transitions from them begin too low, in a true metal by some tenths of an eV.", "The lowest plasmon is taken as the first energy at which ε₁ rises through zero with an ε₂ under 2, or under 5 if that zero is sharp. The strongest peak of energy loss can lie far higher. Over 8 eV ε₁ often grazes zero, so the plasmon can be many eV wide, and another zero could have counted. Its energy hasn't been tested against measurement."], "structure": {"cell": {"a": 3.659, "c": 14.642}, "sites": [["Cu", "1a", 0, 0, 0], ["Cu", "1b", 0, 0, 0.5], ["Cu", "2g", 0, 0, 0.2489], ["Cu", "4i", 0, 0.5, 0.1235], ["Cu", "4i", 0, 0.5, 0.3736], ["Zn", "1c", 0.5, 0.5, 0], ["Ge", "1d", 0.5, 0.5, 0.5], ["Ge", "2h", 0.5, 0.5, 0.2477]], "relaxed_in": "r²SCAN", "starting_structure": "a calculated one from the Alexandria database"}, "values": {"unscreened_plasma_energy_of_free_electrons_eV": 7.32, "least_unscreened_plasma_energy_over_polarisations_eV": 6.79, "polarisation_of_plasmon_and_onset": "across c", "lowest_plasmon_eV": 16.63, "interband_onset_eV": null, "reflectance_percent": {"450 nm": 46, "550 nm": 74, "633 nm": 85, "650 nm": 86}, "permittivity_at_633_nm": {"ε1": -16, "ε2": 6.4}, "dip_in_reflectance": {"wavelength_nm": 400, "reflectance_percent": 43}, "interband_ε2": {"0.5 eV": 89, "0.75 eV": 56, "1 eV": 45, "1.25 eV": 23, "1.5 eV": 12, "2 eV": 5.7, "3 eV": 8.3, "5 eV": 6.8}, "plasmonic_quality_−ε1/ε2_at_633_nm": 2.6, "colour_CIELAB": {"L*": 89, "a*": 0, "b*": 23, "C*": 23}, "sunlight_absorbed_by_an_opaque_piece_percent": 21, "daylight_through_a_10_nm_film_percent": 44, "width_of_hyperbolic_range_eV": 0.0, "absorption_of_a_small_sphere_in_water_um2_per_um3": {"400 to 700 nm": 26, "700 to 1350 nm": 1.5}, "mean_interband_ε2_from_800_to_2500_nm": 42}, "ground_state": {"method": "r²SCAN", "program": "dft", "energy_above_hull_meV_per_atom": 26, "magnetic_order": "none"}, "notes_on_the_results": {"notes": ["The free electrons' plasma energy is 7.32 eV (7.6 across c and 6.8 along c). The plasmon is given for light polarised across c, where the crystal conducts best. That polarisation's ε₁ first rises through zero at 3.42 eV, but with an ε₂ of 9.9 that is too damped to count as a plasmon. The lowest zero that is sharp, or has little loss, is the plasmon at 16.63 eV.", "Up to 8 eV, the mean ε₂ of the transitions between bands has a local peak of 10 at 3.6 eV. For light polarised across c, the ε₂ of the transitions between bands is already over 1 at 0.3 eV, the lowest energy that is looked at, so no onset is given. A clear window, in which it stays under 1 just above the plasmon, is looked for only where the plasmon lies under 5 eV.", "At 633 nm, depending on the polarisation, it reflects 84% across c and 87% along c, a contrast of 3 points.", "Between 0.5 and 5 eV, a small sphere of it in water absorbs with its most prominent peak at 2.57 eV, where its cross-section for each volume is 42 μm² per μm³ and ε is −4.0 + 6.3i for the polarisation that absorbs most. By 5 eV that cross-section has risen further, to 71. The sphere's plasmon needs ε₁ near −3.5 and a small ε₂."]}, "run_times": {"this_property": ["r²SCAN single point with independent-particle optics (16 atoms, 288 k-points, 208 bands, k·p interpolation between the k-points): 6.4 min on 4 vCPUs (Intel Xeon)."]}}